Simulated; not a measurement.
{"formula": "RhIr2Cu", "space_group": "P4mm", "property": "orbital make-up of the electronic states", "method": {"name": "r²SCAN, with Löwdin's projections of the states", "program": "our DFT code", "known_error": "In our tests on 61 crystals, our DFT code and VASP agreed within 0.05 eV on a centre and 1 point on a share nine times in ten, but another choice of orbitals often changes a share by 10 to 60% of itself, and typically moves a centre by 0.1 eV, or by 0.3 for an early metal's d and 0.7 for a metal's p."}, "notes": ["Our DFT code projects the states on free atoms' orbitals, made orthogonal by Löwdin's method, and our own script averages over energy, so counts and shares are approximate.", "A shell's centre is the mean energy of the middle 80% of its filled states, over all its element's atoms, and its marks are the means around their 10% and 90% points. Its count includes its share of the bonds, so a formally empty shell has one too.", "Energies are from the Fermi level, and states are counted down to −12 eV. A shell may have gaps between its marks, so its centre is a mean and needn't be a level. Weight in a distant band can pull a mark far out, and the centre too.", "Densities of states are of both spins, and are converged to about 5%, except beside narrow peaks and in dips. Those at the Fermi level are averaged over about 0.1 eV, so beside a steep edge they take in its tail.", "The rest of the states lies in shells that aren't named, such as most elements' outer s, or in no orbital, as between the atoms. Most metals' empty p shells aren't projected on, so their neighbours' counts and shares take in part of that weight.", "These states are calculated without spin–orbit coupling, which would split Ir 5d."], "values": {"filled_shells": {"Rh 4d": {"electrons_per_atom": 8.3, "centre_eV": -2.87, "lower_mark_eV": -5.5, "upper_mark_eV": -0.7}, "Ir 5d": {"electrons_per_atom": 7.9, "centre_eV": -3.84, "lower_mark_eV": -6.7, "upper_mark_eV": -0.9}, "Cu 3d": {"electrons_per_atom": 9.7, "centre_eV": -2.86, "lower_mark_eV": -4.4, "upper_mark_eV": -1.3}}, "states_at_the_fermi_level_per_eV_per_atom": 0.69, "mean_states_per_eV_per_atom_in_ranges_from_the_fermi_level": {"−1.5 to 0 eV": 1.16, "−0.3 to 0 eV": 0.73, "0 to 0.3 eV": 0.73, "0 to 1.5 eV": 0.81}, "shares_at_the_fermi_level_percent": {"Ir 5d": 55, "Rh 4d": 29, "Cu 3d": 9, "the rest": 7}, "states_at_the_fermi_level_per_eV_per_atom_of_its_element": {"Rh 4d": 0.79, "Ir 5d": 0.76, "Cu 3d": 0.25}}, "structure": {"cell": {"a": 2.715, "c": 7.318}, "sites": [["Rh", "1a", 0, 0, 0], ["Ir", "1a", 0, 0, 0.4914], ["Ir", "1b", 0.5, 0.5, 0.7446], ["Cu", "1b", 0.5, 0.5, 0.2448]], "relaxed_in": "r²SCAN", "starting_structure": "a calculated one from the Alexandria database"}, "ground_state": {"method": "r²SCAN", "program": "our DFT code", "energy_above_hull_meV_per_atom": 52, "magnetic_order": "none"}, "notes_on_the_results": {"notes": ["Within 1.5 eV of the Fermi level the density of states, per eV and atom and averaged over about 0.1 eV, is highest (1.61) at −1.15 eV. Within 1.5 eV of the Fermi level it is lowest (0.30) at the upper end of that range."]}, "run_times": {"this_property": ["Our DFT code, r²SCAN single point with density of states (4 atoms, 845 k-points, 5,184-point k-mesh for the density of states): 38 s on 4 vCPUs (Intel Xeon)."]}}